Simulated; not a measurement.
{"formula": "KCu3S2", "space_group": "C2/m", "property": "band gap", "method": {"name": "HSE06, without phonons or spin–orbit coupling, but for the values that name the coupling", "program": "dft", "known_error": "In our tests on 80 compounds of Cu or Ag, HSE06 missed the measured gap by 0.35 eV on average, and was usually too narrow."}, "notes": ["Coordinates of k are in the reciprocal axes of the conventional cell.", "The remaining notes are on the crystal's structure and ground state.", "A real form can lie above another if it is made at high pressure or temperature. DFT can also misrank two forms, as r²SCAN puts rutile above anatase, and hcp Co above bcc."], "structure": {"cell": {"a": 14.52, "b": 3.869, "c": 8.246, "beta": 113.04}, "sites": [["K", "4i", 0.1338, 0, 0.0434], ["Cu", "4i", 0.0649, 0, 0.4115], ["Cu", "4i", 0.31, 0, 0.5799], ["Cu", "4i", 0.4061, 0, 0.3614], ["S", "4i", 0.1935, 0, 0.691], ["S", "4i", 0.4774, 0, 0.7589]], "relaxed_in": "r²SCAN", "starting_structure": "a measured one from the Crystallography Open Database"}, "values": {"band_gap_eV": 1.53, "gap_type": "indirect", "valence_top_at": "zone-boundary point k = (1, 0, −0.5)", "conduction_bottom_at": "Γ", "least_direct_gap_eV": 1.62, "least_direct_gap_at": "Γ", "band_gap_with_spin_orbit_eV": 1.53}, "measured": ["Measured: band gap 1.46 eV (powder, UV-vis absorption)."], "ground_state": {"method": "r²SCAN", "program": "dft", "energy_above_hull_meV_per_atom": 23, "band_gap_eV": 0.77, "magnetic_order": "none"}, "notes_on_the_results": {"notes": ["Spin–orbit coupling doesn't change the gap in r²SCAN on this structure, and so is taken not to change HSE06's.", "The remaining notes are on the crystal's structure and ground state.", "The crystal lies 23 meV per atom above another structure of this formula, one built by analogy with a form of CsCu₃S₂, in space group P-3m1."]}, "run_times": {"this_property": ["HSE06 single point with band energies (12 atoms, 80 k-points, bands at 3 k-points): 62 s on 16 vCPUs (Intel Xeon).", "r²SCAN+SOC single point with band energies (12 atoms, 80 k-points, with a search for the band edges over many further k-points): 15 s on 16 vCPUs (AMD EPYC).", "Together these used 21 vCPU-minutes.", "Of these, the runs added for a study of the band edges with spin–orbit coupling (methods run: r²SCAN+SOC) used 4.0 vCPU-minutes.", "A calculation may also rest on runs that weren't added for it."]}}